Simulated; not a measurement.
{"formula": "VCu", "space_group": "P2_1/m", "property": "orbital make-up of the electronic states", "method": {"name": "r²SCAN, with Löwdin's projections of the states", "program": "our DFT code", "known_error": "In our tests on 61 crystals, our DFT code and VASP agreed within 0.05 eV on a centre and 1 point on a share nine times in ten, but another choice of orbitals often changes a share by 10 to 60% of itself, and typically moves a centre by 0.1 eV, or by 0.3 for an early metal's d and 0.7 for a metal's p."}, "notes": ["Our DFT code projects the states on free atoms' orbitals, made orthogonal by Löwdin's method, and our own script averages over energy, so counts and shares are approximate.", "A shell's centre is the mean energy of the middle 80% of its filled states, over all its element's atoms, and its marks are the means around their 10% and 90% points. Its count includes its share of the bonds, so a formally empty shell has one too.", "Energies are from the Fermi level, and states are counted down to −12 eV, or −17 for V 3d. A shell may have gaps between its marks, so its centre is a mean and needn't be a level. Weight in a distant band can pull a mark far out, and the centre too.", "Densities of states are of both spins, and are converged to about 5%, except beside narrow peaks and in dips. Those at the Fermi level are averaged over about 0.1 eV, so beside a steep edge they take in its tail.", "The rest of the states lies in shells that aren't named, such as most elements' outer s, or in no orbital, as between the atoms. Most metals' empty p shells aren't projected on, so their neighbours' counts and shares take in part of that weight.", "The remaining notes are on the crystal's structure and ground state.", "r²SCAN can give a metal moments that are too large, or that the real one lacks, and can choose the wrong order."], "values": {"filled_shells": {"V 3d": {"electrons_per_atom": 4.0, "centre_eV": -1.87, "lower_mark_eV": -4.4, "upper_mark_eV": -0.4}, "Cu 3d": {"electrons_per_atom": 9.7, "centre_eV": -3.58, "lower_mark_eV": -4.6, "upper_mark_eV": -2.3}}, "states_at_the_fermi_level_per_eV_per_atom": 0.51, "mean_states_per_eV_per_atom_in_ranges_from_the_fermi_level": {"−1.5 to 0 eV": 0.88, "−0.3 to 0 eV": 0.57, "0 to 0.3 eV": 0.52, "0 to 1.5 eV": 0.93}, "shares_at_the_fermi_level_percent": {"V 3d": 71, "Cu 3d": 13, "the rest": 16}, "states_at_the_fermi_level_per_eV_per_atom_of_its_element": {"V 3d": 0.73, "Cu 3d": 0.13}}, "structure": {"cell": {"a": 2.526, "b": 4.283, "c": 4.672, "beta": 90.62}, "sites": [["V", "2e", 0.0131, 0.25, 0.3404], ["Cu", "2e", 0.5019, 0.25, 0.8505]], "relaxed_in": "r²SCAN", "starting_structure": "a calculated one from the Alexandria database"}, "ground_state": {"method": "r²SCAN", "program": "our DFT code", "energy_above_hull_meV_per_atom": 59, "magnetic_order": "antiferromagnetic"}, "notes_on_the_results": {"notes": ["Within 1.5 eV of the Fermi level the density of states, per eV and atom and averaged over about 0.1 eV, is highest (1.91) at the lower end of that range. Within 1.5 eV of the Fermi level it is lowest (0.51) at +0.05 eV."]}, "run_times": {"this_property": ["Our DFT code, r²SCAN single point with density of states (8 atoms, 448 k-points, 2,730-point k-mesh for the density of states, spin-polarised): 46 s on 16 vCPUs (AMD EPYC)."]}}